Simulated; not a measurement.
{"formula": "LiCdPS4", "space_group": "I-4", "property": "refractive index and optical absorption", "method": {"name": "r²SCAN by independent particles, moved to HSE06's gap, without excitons, local fields, phonons or spin–orbit coupling", "program": "dft", "known_error": "In our tests on 54 crystals with direct gaps over 1.2 eV, it missed the refractive index measured below the gap by 3% on average, while Abbe numbers were about a quarter too high, and absorption near the edge was often only half the measured."}, "notes": ["The onsets share the error of HSE06's gap. In our tests on 150 semiconductors to which it gave 1 to 4 eV, HSE06 missed the measured gap by 0.3 eV on average, and was up to about 1 eV too narrow in ionic ones.", "Coordinates of k are in the reciprocal axes of the conventional cell.", "The remaining notes are on the crystal's structure and ground state.", "The gap in r²SCAN is typically 20 to 30% too narrow, by our tests."], "values": {"refractive_index_at_long_wavelengths": 2.12, "electronic_permittivity": 4.49, "refractive_index_at_589_nm": 2.19, "refractive_index_at_589_nm_by_polarisation": {"across c": 2.22, "along c": 2.15}, "birefringence_at_long_wavelengths": 0.07, "birefringence_at_589_nm": 0.072, "abbe_number": 21, "onset_of_direct_absorption_at_1_per_μm_eV": 4.36, "onset_above_band_gap_eV": 0.38, "onset_of_direct_absorption_at_10_per_μm_eV": 4.87, "direct_absorption_at_589_nm_per_μm": 0, "efficiency_of_an_ideal_solar_cell_0.5_μm_thick_by_direct_absorption_percent": 0.0}, "structure": {"cell": {"a": 6.003, "c": 9.154}, "sites": [["Li", "2a", 0, 0, 0], ["Cd", "2b", 0, 0, 0.5], ["P", "2c", 0, 0.5, 0.25], ["S", "8g", 0.2, 0.2839, 0.1367]], "relaxed_in": "r²SCAN", "starting_structure": "a calculated one, made by putting other elements into a structure from the Materials Project or the Crystallography Open Database and relaxing it with the learned potential PET-OMat"}, "ground_state": {"method": "r²SCAN", "program": "dft", "energy_above_hull_meV_per_atom": 0, "magnetic_order": "none"}, "notes_on_the_results": {"notes": ["Every transition is moved up by 0.78 eV, which makes the least direct gap 4.33 eV, as in HSE06. The band gap in HSE06 is 3.98 eV, and without phonons nothing is absorbed between the two.", "The transition across r²SCAN's least direct gap, at the zone-boundary point k = (0.5, 0.5, 0), is weak: its Kane energy 2|p|²/m is 0.08 eV, as a mean over polarisations (0.13 across c and 0.00 along c). The first transition at that point whose mean Kane energy is 1 eV or more lies 0.33 eV higher.", "The polarisations' onsets lie close together: their spread, from where one reaches 1 per μm to where all do, is 0.04 eV.", "Up to 11 eV, the mean ε₂, smoothed by 0.1 eV, has peaks of 10 at 5.9 eV and 7.4 at 8.8 eV."]}, "run_times": {"this_property": ["HSE06 single point with band energies (7 atoms, 3×3×3 k-mesh, bands at 5 k-points): 4 s on 16 vCPUs (Intel Xeon 6975P-C).", "r²SCAN single point with independent-particle optics (7 atoms, 5×5×5 k-mesh, 58 bands, k·p interpolation between the k-points): 34 s on 4 vCPUs (Intel Xeon).", "r²SCAN single point with independent-particle optics (7 atoms, 5×5×5 k-mesh, 1 k-point for the optics, 17 empty bands): 17 s on 4 vCPUs (Intel Xeon).", "Together these used 4.5 vCPU-minutes."]}}